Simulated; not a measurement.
{"formula": "LaPd2Sn", "space_group": "P6_3/mmc", "property": "optical response and colour of a metal", "method": {"name": "r²SCAN", "program": "dft", "known_error": "In our tests on 21 metals, its reflectance near 633 nm missed the measured one by 4 percentage points in the median, but by 19 to 28 in copper, TiN and AuAl₂, and in an earlier test by 38 in VN."}, "notes": ["The spectrum is that of independent particles, without local fields or spin–orbit coupling. The free electrons' damping isn't calculated, but taken as 0.1 eV. The transitions between bands are smeared by 0.1 eV, and their lifetimes, which would smooth peaks and dips, are left out.", "A reflectance is a flat surface's at normal incidence, and the colour is that of its mirror reflection in daylight. They and ε are means over polarisations. The film is free-standing and has that mean ε, and the sunlight is AM1.5G. The sphere is far smaller than the wavelength, and a value for a range is a mean over photon energy. The dip is the lowest clear local minimum from 390 to 750 nm, and its place is only rough.", "r²SCAN misplaces the f levels of La, so the transitions from or to them are unreliable.", "The lowest plasmon is taken as the first energy at which ε₁ rises through zero with an ε₂ under 2, or under 5 if that zero is sharp. The strongest peak of energy loss can lie far higher. Over 8 eV ε₁ often grazes zero, so the plasmon can be many eV wide, and another zero could have counted. Its energy hasn't been tested against measurement."], "caution": "The crystal's structure or ground state is in some doubt; see the notes after the results.", "structure": {"cell": {"a": 4.65, "c": 9.502}, "sites": [["La", "2c", "1/3", "2/3", 0.25], ["Pd", "4f", "1/3", "2/3", 0.5712], ["Sn", "2a", 0, 0, 0]], "relaxed_in": "r²SCAN", "starting_structure": "a calculated one from the Alexandria database"}, "values": {"unscreened_plasma_energy_of_free_electrons_eV": 4.99, "least_unscreened_plasma_energy_over_polarisations_eV": 4.05, "polarisation_of_plasmon_and_onset": "across c", "lowest_plasmon_eV": 11.44, "interband_onset_eV": null, "reflectance_percent": {"450 nm": 36, "550 nm": 34, "633 nm": 37, "650 nm": 39}, "permittivity_at_633_nm": {"ε1": -0.67, "ε2": 8.5}, "dip_in_reflectance": {"wavelength_nm": 520, "reflectance_percent": 33}, "interband_ε2": {"0.5 eV": 44, "0.75 eV": 21, "1 eV": 13, "1.25 eV": 9.2, "1.5 eV": 7.2, "2 eV": 7.7, "3 eV": 11, "5 eV": 8.0}, "plasmonic_quality_−ε1/ε2_at_633_nm": 0.08, "colour_CIELAB": {"L*": 65, "a*": 5, "b*": -2, "C*": 6}, "sunlight_absorbed_by_an_opaque_piece_percent": 44, "daylight_through_a_10_nm_film_percent": 48, "width_of_hyperbolic_range_eV": 0.0, "absorption_of_a_small_sphere_in_water_um2_per_um3": {"400 to 700 nm": 20, "700 to 1350 nm": 10}, "mean_interband_ε2_from_800_to_2500_nm": 16}, "ground_state": {"method": "r²SCAN", "program": "dft", "energy_above_hull_meV_per_atom": 28, "magnetic_order": "none"}, "notes_on_the_results": {"notes": ["The free electrons' plasma energy is 4.99 eV (5.4 across c and 4.1 along c). The plasmon is given for light polarised across c, where the crystal conducts best. That polarisation's ε₁ first rises through zero at 1.93 eV, but with an ε₂ of 5.0 that is too damped to count as a plasmon. With such a loss a zero counts only if its width is under a fifth of its energy, and this one's width is 0.48 eV. The lowest zero that is sharp, or has little loss, is the plasmon at 11.44 eV.", "Up to 8 eV, the mean ε₂ of the transitions between bands has a local peak of 11 at 3.2 eV. For light polarised across c, the ε₂ of the transitions between bands is already over 1 at 0.3 eV, the lowest energy that is looked at, so no onset is given. A clear window, in which it stays under 1 just above the plasmon, is looked for only where the plasmon lies under 5 eV.", "At 633 nm, by axis, ε is 0.67 + 5.1i across c and −3.3 + 15i along c. Depending on the polarisation, it reflects 29% across c and 54% along c, a contrast of 25 points.", "Between 0.5 and 5 eV, a small sphere of it in water absorbs with its most prominent peak at 1.77 eV, where its cross-section for each volume is 30 μm² per μm³ and ε is −3.2 + 4.8i for the polarisation that absorbs most. By 5 eV that cross-section has risen further, to 59. The sphere's plasmon needs ε₁ near −3.5 and a small ε₂.", "From 6.19 eV to 6.99 eV, ε₁ is negative for one polarisation and positive for another, and that is the widest of several such stretches. But to count as hyperbolic it has to be larger in size than ε₂ in both, and no such range is 0.05 eV wide. Within that stretch it comes nearest at 6.72 eV, where ε is −1.7 + 4.1i across c and 0.92 + 5.7i along c.", "The remaining notes are on the crystal's structure and ground state.", "The crystal lies 28 meV per atom above another structure of this formula, one from Alexandria in space group Pnma."]}, "run_times": {"this_property": ["r²SCAN single point with independent-particle optics (8 atoms, 500 k-points, 157 bands, k·p interpolation between the k-points): 55 s on 4 vCPUs (AMD EPYC)."]}}